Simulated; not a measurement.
{"formula": "Y8IrZn2", "space_group": "C2/m", "property": "electric field gradients and quadrupole couplings", "method": {"name": "r²SCAN", "program": "dft", "known_error": "These runs use the DFT code's usual PAW data, as the ground state did."}, "notes": ["The gradients are for atoms at rest. Vzz is the tensor's principal value of largest size. A coupling is the size of eQVzz/h, for the isotope's tabulated quadrupole moment Q (Stone, IAEA, INDC(NDS)-0833, 2021). A site's number counts its element's sites in the structure's order.", "Spin–orbit coupling is left out, which can move the gradients at and beside Ir. In our tests it moved some heavy elements' by next to nothing, and Bi's in Bi₂Se₃ by over half.", "The gradients are those of the magnetic state, whose order, uneven filling of the orbitals or slight distortion can give a site a gradient or an asymmetry that the structure's symmetry forbids. Where it makes a site's atoms differ, the largest is given. An NQR line leaves out the hyperfine field of that order, which would split it."], "caution": "Some of these results are doubtful; see the notes after them.", "values": {"sites": {"Y1": {"Vzz_1e21_V_per_m2": -5.57, "asymmetry": 0.21}, "Y2": {"Vzz_1e21_V_per_m2": -5.22, "asymmetry": 0.13}, "Y3": {"Vzz_1e21_V_per_m2": -0.26, "asymmetry": 0.07}, "Y4": {"Vzz_1e21_V_per_m2": 4.16, "asymmetry": 0.62}, "Ir": {"Vzz_1e21_V_per_m2": -8.63, "asymmetry": 0.59, "Vzz_axis": "along b", "isotope": "191Ir", "quadrupole_coupling_size_MHz": 170, "highest_NQR_line_MHz": 89.9}, "Zn": {"Vzz_1e21_V_per_m2": -4.46, "asymmetry": 0.46, "isotope": "67Zn", "quadrupole_coupling_size_MHz": 13.2, "highest_NQR_line_MHz": 3.8}}}, "structure": {"cell": {"a": 17.658, "b": 5.122, "c": 6.721, "beta": 105.14}, "sites": [["Y", "4i", 0.0878, 0, 0.4337], ["Y", "4i", 0.1598, 0, 0.9681], ["Y", "4i", 0.2979, 0, 0.676], ["Y", "4i", 0.4705, 0, 0.2095], ["Ir", "2a", 0, 0, 0], ["Zn", "4i", 0.3114, 0, 0.2675]], "relaxed_in": "r²SCAN", "starting_structure": "a calculated one from the Alexandria database"}, "ground_state": {"method": "r²SCAN", "program": "dft", "energy_above_hull_meV_per_atom": 49, "magnetic_order": "ferromagnetic", "kind_of_order_is_decided_in_this_method": false}, "notes_on_the_results": {"notes": ["By Löwdin's projections in the DFT code, Ir's d orbitals hold 8.08 electrons, and dxy + dx²−y² − (dxz + dyz)/2 − dz² is −0.06, with z along the axis of Vzz. These counts move charge from anions to cations, so they compare only between sites with like neighbours, and to about 0.03 electron. A positive imbalance makes Vzz more positive, but uneven p orbitals, which aren't counted, often outweigh it.", "The gradient at Ir is less sure than the known error says.", "At Y1, Y2, Y3, Y4 and Zn, a coarser mesh of k-points may change the gradient by up to a quarter, or by 0.04 × 10²¹ V/m² where it is small.", "The remaining notes are on the crystal's structure and ground state.", "The magnetic order is undecided, since the lowest states are too close to rank with confidence. DFT often gives a metal weak moments that the real one lacks, so this one's may not be real."]}, "run_times": {"this_property": ["r²SCAN single point with electric field gradients (11 atoms, 800 k-points, spin-polarised): 9.3 min on 16 vCPUs (Intel Xeon).", "r²SCAN single point with electric field gradients on a coarser k-mesh as a check (11 atoms, 320 k-points, spin-polarised): 2.2 min on 16 vCPUs (Intel Xeon).", "r²SCAN single point (11 atoms, 320 k-points, spin-polarised): 66 s on 16 vCPUs (AMD EPYC).", "Together these used 3.4 vCPU-hours."]}}